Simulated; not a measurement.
{"material": "amorphous Hf₅₁Zr₂₃Nb₁₈Si₈ oxide", "family": "amorphous high-κ oxides", "design": {"base": "Hf", "second": "Nb", "second_percent": 18, "third": "Si", "third_percent": 8, "fourth": "Zr", "fourth_percent": 23, "nitrogen": 0}, "nominal_atomic_percent": {"Hf": 16.5, "Nb": 5.83, "O": 67.64, "Si": 2.59, "Zr": 7.44}, "method": "One cell of this glass, which learned potentials quenched from the melt and DFT then relaxed. One cell's values scatter about the glass's. Springs kept the hot anions from pairing. So fast a quench leaves more disorder than a real glass has, and the composition may really crystallise or unmix. VASP then calculated the cells in r²SCAN+rVV10 at one k-point, without spin. A cell counts as relaxed if no force is over 0.15 eV/Å. A learned potential proposes how the ions follow a strain or a field, and directions in which it slides are pinned. That can leave one cell's modulus a fifth too high. The moduli are Voigt's averages, an upper bound. Neighbours are counted within 1.32 times the cation's usual distance to its three nearest anions, and their means are over the cations. The mean bond length averages each kind of bond's median. The formation energy is from the elements' crystals and molecules, whose runs had their own cutoff and k-meshes, with no correction. The electrons' responses are plain r²SCAN's. The spectrum is of independent electrons on a finer mesh, with the empty bands raised by HSE06's shift. Tauc's line is fitted where α is 30,000 to 200,000 per cm, and no gap is given where it ends well below the cells' lowest transitions. The index is at 633 nm, from ε∞ in a finite field, with that spectrum's dispersion.", "check_against_measurements": {"summary": "Against measurements on dense films and bulk glasses of oxides and oxynitrides, this method's mean error, and its root-mean-square error in a change, were: density 1% low and 5% (45 cases); Young's modulus 18% low and 21% (29 cases); index 1% high and 3% (34 cases); dielectric constant κ 3% low and 37% (76 cases); Tauc gap 13% low and 23% (31 cases, and 1 with no value). Over amorphous materials of all sorts, they were 1% high and 2% for 50 bond lengths, and 1% high and 13% for 53 coordination numbers. No formation energy or thermal conductivity was compared.", "properties": {"density": {"bar": "met", "least_change_taken_as_resolved": "12%"}, "Young's modulus": {"bar": "missed, with an error in a change of 21% (23% among films), against a bar of 11% and 64% for predicting no change", "least_change_taken_as_resolved": "26%"}, "refractive index": {"bar": "missed, with an error in a change of 4.1% among films, against a bar of 3.5% and 19% for predicting no change", "least_change_taken_as_resolved": "7%"}, "dielectric constant κ": {"bar": "missed, with an error in a change of 37% (45% among films), against a bar of 15% and 90% for predicting no change", "least_change_taken_as_resolved": "57%"}, "Tauc gap": {"bar": "missed, with an error in a change of 23%, against a bar of 9% and 39% for predicting no change", "least_change_taken_as_resolved": "26%"}, "mean bond length": {"bar": "missed, with an error in a change of 2.7% among films, against a bar of 2% and 22% for predicting no change", "least_change_taken_as_resolved": "4%"}, "mean coordination number": {"bar": "missed, with an error in a change of 13% (15% among films), against a bar of 10% and 69% for predicting no change", "least_change_taken_as_resolved": "17%"}}}, "atoms_in_the_cell": {"Hf": 17, "Nb": 6, "O": 69, "Si": 2, "Zr": 8}, "density_g_per_cm3": 6.896, "youngs_modulus_gpa": 127.335, "mean_coordination": 6.212, "mean_bond_length_angstrom": 2.074, "formation_energy_ev_per_atom": -3.472, "static_dielectric_constant": 19.351, "refractive_index": 2.088, "tauc_gap_ev": 4.59, "bulk_modulus_gpa": 104.959, "shear_modulus_gpa": 49.058, "electronic_dielectric_constant": 4.212, "hse06_gap_between_levels_at_gamma_ev": 4.678, "failures": [], "structure_from_the_learned_potential": {"cubic_cell_side_angstrom": 10.998, "positions_angstrom": {"Hf": [[0.961, 3.547, 1.353], [3.067, 6.566, 0.74], [3.319, 10.961, 5.531], [4.791, 7.956, 6.374], [2.411, 8.899, 3.356], [6.236, 10.319, 4.643], [9.807, 2.043, 9.207], [6.554, 10.571, 7.903], [7.667, 0.02, 2.056], [10.413, 4.923, 6.641], [5.692, 2.562, 3.585], [0.352, 1.105, 6.489], [7.808, 7.647, 7.339], [8.672, 7.894, 4.176], [8.534, 5.134, 9.426], [8.882, 10.051, 10.237], [0.287, 0.524, 0.91]], "Nb": [[5.324, 6.99, 9.606], [6.551, 2.463, 9.363], [0.502, 7.289, 9.523], [3.88, 1.854, 0.353], [2.455, 2.875, 7.988], [0.491, 8.518, 6.504]], "O": [[3.251, 2.658, 9.594], [6.204, 7.618, 0.597], [2.708, 8.037, 6.822], [1.23, 10.309, 6.471], [4.95, 10.151, 6.537], [10.22, 6.032, 9.949], [0.849, 9.647, 1.748], [8.163, 9.716, 3.622], [6.902, 8.558, 5.57], [6.606, 3.073, 5.482], [2.23, 10.759, 3.926], [10.531, 0.222, 10.016], [2.623, 1.523, 6.644], [8.968, 6.047, 7.536], [4.767, 0.891, 4.579], [6.48, 6.34, 6.403], [9.81, 6.143, 4.826], [9.567, 8.43, 6.164], [4.308, 2.33, 2.086], [7.913, 0.876, 9.251], [4.364, 5.828, 2.297], [8.226, 9.366, 8.478], [9.191, 3.653, 5.886], [2.165, 4.811, 0.539], [5.498, 1.184, 8.472], [4.708, 5.659, 10.717], [0.23, 8.868, 8.563], [7.126, 10.129, 0.244], [0.61, 2.598, 5.133], [2.014, 6.787, 2.818], [9.972, 8.522, 0.002], [4.055, 6.169, 5.517], [9.852, 3.889, 8.411], [4.361, 0.132, 0.094], [7.17, 1.084, 3.838], [0.527, 1.682, 2.59], [10.229, 7.64, 2.573], [7.292, 0.239, 6.235], [9.477, 10.79, 1.303], [4.096, 8.239, 10.291], [6.828, 4.028, 2.633], [1.609, 4.167, 3.141], [1.971, 1.735, 0.578], [1.272, 4.339, 7.65], [0.758, 1.91, 8.371], [5.814, 10.149, 2.583], [4.48, 3.851, 4.537], [2.169, 6.507, 9.335], [0.926, 8.268, 4.702], [7.22, 6.706, 9.193], [7.883, 5.225, 0.518], [10.077, 0.725, 4.789], [0.495, 6.729, 7.386], [5.904, 8.56, 8.094], [8.261, 3.184, 10.182], [10.382, 4.708, 1.953], [4.489, 6.441, 7.989], [7.329, 6.868, 3.224], [9.52, 1.358, 7.252], [10.412, 2.484, 0.348], [4.084, 8.987, 4.594], [5.487, 2.88, 10.767], [6.613, 3.954, 8.226], [1.114, 7.465, 0.476], [3.562, 8.512, 1.756], [9.309, 2.713, 3.442], [7.485, 1.826, 1.345], [1.472, 5.51, 5.27], [3.758, 4.104, 7.228]], "Si": [[10.69, 1.992, 3.921], [10.956, 8.341, 1.286]], "Zr": [[5.162, 9.336, 0.841], [5.551, 4.591, 6.35], [0.239, 5.862, 3.482], [2.529, 5.999, 7.172], [8.347, 1.945, 5.482], [6.407, 5.939, 1.773], [8.547, 3.483, 1.493], [3.181, 5.224, 3.897]]}}, "structure_relaxed_by_dft": {"cubic_cell_side_angstrom": 10.97, "positions_angstrom": {"Hf": [[0.862, 3.418, 1.408], [2.896, 6.346, 0.738], [3.291, 0.001, 5.392], [4.795, 7.834, 6.177], [2.43, 8.789, 3.209], [6.261, 10.303, 4.727], [9.785, 2.022, 9.25], [6.294, 10.427, 8.1], [7.736, 0.061, 2.18], [10.411, 4.896, 6.64], [5.902, 2.582, 3.542], [0.351, 1.142, 6.514], [7.852, 7.625, 7.199], [8.632, 7.853, 4.118], [8.388, 5.054, 9.345], [8.813, 10.06, 10.228], [0.358, 0.413, 0.881]], "Nb": [[5.432, 7.392, 9.499], [6.467, 2.434, 9.419], [0.374, 7.316, 9.472], [3.84, 2.124, 0.529], [2.49, 2.837, 8.009], [0.588, 8.479, 6.401]], "O": [[3.221, 2.642, 9.628], [6.114, 7.718, 0.497], [2.495, 7.999, 6.666], [1.195, 10.314, 6.321], [4.818, 10.052, 6.495], [10.039, 6.071, 9.801], [0.831, 9.495, 1.686], [8.246, 9.722, 3.67], [6.876, 8.429, 5.399], [6.821, 3.13, 5.463], [2.322, 10.668, 3.714], [10.515, 0.18, 9.979], [2.695, 1.452, 6.724], [8.804, 5.878, 7.414], [4.817, 0.927, 4.566], [6.385, 6.274, 6.321], [9.676, 6.011, 4.789], [9.52, 8.323, 6.099], [4.275, 2.657, 2.246], [7.779, 0.831, 9.352], [4.309, 5.708, 2.264], [8.094, 9.261, 8.553], [9.78, 3.216, 5.872], [2.297, 4.468, 0.581], [5.37, 1.23, 8.512], [4.517, 6.091, 10.554], [0.208, 8.885, 8.47], [7.169, 10.161, 0.408], [0.962, 2.228, 4.955], [2.033, 6.669, 2.831], [9.944, 8.492, 10.922], [3.912, 6.073, 5.513], [9.772, 3.84, 8.408], [4.463, 0.442, 0.416], [7.272, 1.043, 4.025], [0.489, 1.542, 2.55], [10.111, 7.566, 2.557], [7.176, 0.148, 6.437], [9.473, 10.816, 1.289], [5.05, 9.292, 9.732], [6.887, 4.216, 2.695], [1.498, 4.1, 3.183], [1.964, 1.688, 0.624], [1.287, 4.319, 7.682], [0.752, 1.941, 8.387], [5.869, 10.167, 2.67], [4.611, 3.821, 4.579], [2.119, 6.595, 9.41], [0.853, 8.254, 4.543], [7.134, 6.684, 9.097], [7.781, 5.257, 0.45], [9.978, 0.744, 4.83], [0.426, 6.69, 7.428], [6.012, 8.408, 7.733], [8.2, 3.126, 10.253], [10.338, 4.754, 1.846], [4.321, 6.751, 8.0], [7.228, 6.993, 3.062], [9.477, 1.147, 7.397], [10.361, 2.425, 0.337], [4.046, 8.873, 4.48], [5.44, 3.102, 10.775], [6.68, 3.875, 8.21], [0.96, 7.217, 0.528], [3.491, 8.437, 1.441], [9.402, 2.755, 3.314], [7.208, 1.933, 1.689], [1.336, 5.426, 5.305], [3.799, 4.146, 7.344]], "Si": [[10.686, 1.939, 3.919], [10.856, 8.213, 1.271]], "Zr": [[5.183, 9.498, 0.889], [5.566, 4.502, 6.337], [0.199, 5.802, 3.501], [2.499, 5.982, 7.259], [8.344, 1.769, 5.711], [6.31, 5.994, 1.686], [8.488, 3.549, 1.517], [3.167, 5.042, 3.88]]}}, "run_times": ["melt and quench on the learned potential PET-MAD-S 1.6 (with VASP's single points, to correct its pressure), 6 runs (99 to 102 atoms): 6,951 to 10,820 s each on 4 vCPUs (AMD EPYC).", "r²SCAN+rVV10 relaxation in VASP, 6 runs (99 to 102 atoms): 427 to 1,256 s each on 16 vCPUs (AMD EPYC, Intel Xeon).", "r²SCAN response to a field in VASP, 4 runs (99 to 102 atoms): 1,614 to 2,801 s each on 16 vCPUs (AMD EPYC, Intel Xeon).", "r²SCAN+rVV10 force constants in VASP, 4 runs (99 to 102 atoms): 493 to 923 s each on 16 vCPUs (AMD EPYC, Intel Xeon).", "r²SCAN+rVV10 elastic constants in VASP, 6 runs (99 to 102 atoms): 948 to 1,293 s each on 16 vCPUs (AMD EPYC, Intel Xeon).", "HSE06 levels in VASP, 4 runs (99 to 102 atoms): 252 to 316 s each on 16 vCPUs (AMD EPYC).", "r²SCAN optical spectrum in VASP, 4 runs (99 to 102 atoms): 805 to 1,136 s each on 16 vCPUs (AMD EPYC, Intel Xeon)."]}